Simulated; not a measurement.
{"formula": "V2CrGa2", "space_group": "C2/m", "property": "magnetic ground state among collinear orders", "method": {"name": "r²SCAN", "program": "dft", "known_error": "On metals of V to Ni other than oxides and halides in our tests, it told rightly whether a magnet has a net moment or is an antiferromagnet in 82 of 96, made strong magnets' net moments 14% too large on average, and gave moments to 13 of 22 that have no magnetic order. Its competing phases and elements may have used any of our builds. Put on one zero, their energies agreed within 0.13 meV per atom in nine of ten, but about one magnetic run in fifty ended in another state."}, "notes": ["The moments are spins alone, and a site's is that within a sphere whose radius is about 0.4 of its atom's shortest bond.", "A label such as V1 counts that element's sites, in the structure's order.", "r²SCAN puts the magnetic metals Cr, Fe and Co too low in energy beside many of their compounds, so one that has been made can seem unstable, most of all where that element is among its competing phases.", "Plain r²SCAN's moments in the antiferromagnetic metals that we tested were about right where the measured ones are large, but 1 to 2 μB too high where those are about 2 μB or less. Plain r²SCAN also gives moments, small or large, to many metals that have no magnetic order.", "r²SCAN's large moments on V made several metals' volumes over 5% too large in our tests."], "caution": "Some of these results are doubtful; see the notes after them.", "structure": {"cell": {"a": 12.679, "b": 4.212, "c": 5.293, "beta": 93.4}, "sites": [["V", "4i", 0.0972, 0, 0.4719], ["V", "4i", 0.106, 0, 0.974], ["Cr", "4i", 0.2966, 0, 0.8339], ["Ga", "4i", 0.2982, 0, 0.3179], ["Ga", "4i", 0.4967, 0, 0.7531]], "relaxed_in": "r²SCAN", "starting_structure": "a calculated one from the Alexandria database"}, "values": {"magnetic_order": "antiferromagnetic", "kind_of_order_is_decided_in_this_method": true, "net_moment_μB_per_formula_unit": 0.0, "site_moments_μB": {"V1": [1.46, -1.46], "V2": [1.59, -1.59], "Cr": [2.6, -2.6], "Ga1": [0.05, -0.05]}, "list_of_orders": [{"order": "the ground state's order (spins opposed in all of the Cr–V2 pairs at 2.57 Å, all of the V1–V1 pairs at 2.57 Å, all of the Cr–V2 pairs at 2.60 Å and all of the V1–V2 pairs at 2.63 Å)", "energy_meV_per_magnetic_atom": -50}, {"order": "spins opposed in all of the Cr–V2 pairs at 2.57 Å, none of the V1–V1 pairs at 2.57 Å, all of the Cr–V2 pairs at 2.60 Å and all of the V1–V2 pairs at 2.63 Å", "energy_meV_per_magnetic_atom": 0}, {"order": "spins opposed in all of the Cr–V2 pairs at 2.57 Å, all of the V1–V1 pairs at 2.57 Å, all of the Cr–V2 pairs at 2.60 Å and none of the V1–V2 pairs at 2.63 Å (1.0 to 1.4 μB on V)", "energy_meV_per_magnetic_atom": 0.8}]}, "ground_state": {"method": "r²SCAN", "program": "dft", "energy_above_hull_meV_per_atom": 56}, "notes_on_the_results": {"notes": ["By their coarse meshes of k-points, the list's energies can be several meV off.", "Spins are opposed in all of the V1–V1 pairs at 2.50 Å and in all of the Cr–V2 pairs at 2.57 Å.", "This is the lowest state found from 43 collinear starts. The list's distances and energies, per V or Cr atom, are from rougher runs with fewer k-points, on the structure relaxed from parallel spins. With the two compared states relaxed and with the full k-points, this state lies 57 meV per V or Cr atom below the state that parallel spins led to. Some spins of a parallel start turned over by themselves, so there is no relaxed parallel state to compare with. The list leaves out further states, from +14.1 up."]}}